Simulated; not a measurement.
{"formula": "Ba9In4", "space_group": "I4/m", "property": "surface energy and work function", "of": {"face": "(1 1 0)", "terminations": ["Ba, with In at 1.15 Å beneath it as cut", "Ba, with In at 0.40 Å beneath it as cut"]}, "method": {"name": "r²SCAN on a slab", "program": "dft", "known_error": "In our r²SCAN tests on four faces of Fe and Ni, work functions were 0.25 to 1.0 eV too low, and Fe's mean surface energy matched measurement; other magnets' are untested."}, "notes": ["Those differ slightly, which adds to the error of any difference between the runs, and can by itself fail a check.", "The slab was started in the crystal's magnetic order, and no other was tried at the face.", "The surface stress is rough: in our test on one face of a metal, it went from 0.8 to 1.9 N/m with the mesh and the thickness.", "The cut breaks 16.7 Ba–Ba (4.29 to 4.59 Å) and 11.7 Ba–In (3.56 to 4.27 Å) bonds per nm², for the two new faces together.", "The slab's two sides differ, so its energy and stress are their means, and any pair of numbers is in the order of the terminations.", "The slab is bare and stoichiometric. A learned potential (PET-OMat) chose its cut and starting positions, from which r²SCAN relaxed it, with its middle held. A reconstruction may have been missed, and no other thickness was tried."], "caution": "The crystal's structure or ground state is in some doubt; see the notes after the results.", "values": {"mean_surface_energy_J_per_m2": 0.45, "work_function_eV": [2.32, 2.44], "mean_tensile_surface_stress_averaged_over_directions_N_per_m": 0.1, "outer_atoms_move_out_from_slab_middle_A": [{"Ba": -0.17}, {"Ba": 0.21}]}, "structure": {"cell": {"a": 14.111, "c": 6}, "sites": [["Ba", "2a", 0, 0, 0], ["Ba", "8h", 0.1158, 0.3704, 0], ["Ba", "8h", 0.3122, 0.6099, 0], ["In", "8h", 0.099, 0.7612, 0]], "relaxed_in": "r²SCAN", "starting_structure": "a calculated one from the Materials Project", "slab": {"atoms": 26, "thickness_A": 20.0, "surface_cell": {"a": 6.0, "b": 10.42, "gamma": 73.3}}}, "ground_state": {"method": "r²SCAN", "program": "dft", "energy_above_hull_meV_per_atom": 14, "magnetic_order": "ferromagnetic", "kind_of_order_is_decided_in_this_method": false}, "notes_on_the_results": {"notes": ["Another cut of this face gives 0.44 J/m², as the mean of its two sides.", "Another cut of this face gives 0.48 J/m².", "The remaining notes are on the crystal's structure and ground state.", "The magnetic order is undecided, since a rougher run with opposed spins, which are slight within the atomic spheres, ended near or below parallel spins and wasn't followed up. DFT often gives a metal weak moments that the real one lacks, so this one's may not be real."]}, "run_times": {"this_property": ["The learned potential PET-OMat, first guess at the structure, which DFT may not use (13 atoms): 10 s on 4 vCPUs (AMD EPYC).", "The learned potential PET-OMat, screening and relaxations of candidate slabs, 3 runs (at most 96 atoms): from 27 s (1 face) to 3.1 min (13 faces) on 16 vCPUs, summing to 4.3 min.", "r²SCAN relaxation in a fixed cell, 4 runs (spin-polarised, cell with vacuum, 5 steps): from 3.3 min (52 atoms, 9 k-points) to 12 min (52 atoms, 14 k-points) on 16 vCPUs (AMD EPYC), summing to 32 min.", "r²SCAN relaxation in a fixed cell (52 atoms, 14 k-points, spin-polarised, cell with vacuum, 6 steps): 20 min on 32 vCPUs (Intel Xeon).", "r²SCAN single point, with its SCF unconverged (26 atoms, 40 k-points, spin-polarised, cell with vacuum): 35 min on 16 vCPUs (AMD EPYC).", "r²SCAN single point (26 atoms, 40 k-points, spin-polarised, cell with vacuum): 50 min on 32 vCPUs (Intel Xeon).", "r²SCAN single point (13 atoms, 420 k-points, spin-polarised): 20 min on 16 vCPUs (AMD EPYC).", "r²SCAN single point, 9 runs (spin-polarised): from 1.9 min (13 atoms, 400 k-points) to 18 min (26 atoms, 60 k-points, cell with vacuum) on 16 vCPUs (AMD EPYC), summing to 69 min.", "r²SCAN single point (52 atoms, 20 k-points, spin-polarised, cell with vacuum): 8.9 min on 32 vCPUs (AMD EPYC).", "r²SCAN relaxation in a fixed cell, with its SCF unconverged (26 atoms, 28 k-points, spin-polarised, cell with vacuum): 20 min on 16 vCPUs (AMD EPYC).", "r²SCAN relaxation in a fixed cell (26 atoms, 28 k-points, spin-polarised, cell with vacuum, 7 steps): 1.8 h on 32 vCPUs (AMD EPYC).", "Together these used 148 vCPU-hours.", "These runs were for 6 cuts of its faces together."]}}